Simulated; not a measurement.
{"formula": "BaMnGe2S6", "space_group": "C2/c", "property": "electric field gradients and quadrupole couplings", "method": {"name": "r²SCAN", "program": "dft", "known_error": "In our tests on 74 crystals, none a known magnet or with a U, 83 quadrupole couplings lay typically 10% from the measured ones, but small ones can be far off, and in four salts with nearly degenerate d orbitals Fe's Mössbauer splittings were mostly 1.6 to 3 times too large."}, "notes": ["The gradients are for atoms at rest. Vzz is the tensor's principal value of largest size. A coupling is the size of eQVzz/h, for the isotope's tabulated quadrupole moment Q (Stone, IAEA, INDC(NDS)-0833, 2021). A site's number counts its element's sites in the structure's order.", "The gradients are those of the magnetic state, whose order, uneven filling of the orbitals or slight distortion can give a site a gradient or an asymmetry that the structure's symmetry forbids. Where it makes a site's atoms differ, the largest is given. An NQR line leaves out the hyperfine field of that order, which would split it.", "The remaining notes are on the crystal's structure and ground state.", "r²SCAN can choose the wrong magnetic order, or give one to a crystal that really has none."], "caution": "Some of these results are doubtful; see the notes after them.", "structure": {"cell": {"a": 12.647, "b": 11.496, "c": 6.842, "beta": 108.01}, "sites": [["Ba", "4e", 0, 0.1956, 0.25], ["Mn", "4e", 0, 0.608, 0.25], ["Ge", "8f", 0.2174, 0.0929, 0.7749], ["S", "8f", 0.1026, 0.4297, 0.129], ["S", "8f", 0.1311, 0.0285, 0.0011], ["S", "8f", 0.1573, 0.2688, 0.6886]], "relaxed_in": "r²SCAN", "starting_structure": "a calculated one from the Alexandria database"}, "values": {"sites": {"Ba": {"Vzz_1e21_V_per_m2": 9.65, "asymmetry": 0.06, "isotope": "137Ba", "quadrupole_coupling_size_MHz": 55.1, "highest_NQR_line_MHz": 27.5}, "Mn": {"Vzz_1e21_V_per_m2": -2.46, "asymmetry": 0.33, "Vzz_axis": "at 15° to its shortest bond (to S)", "isotope": "55Mn", "quadrupole_coupling_size_MHz": 19.6, "highest_NQR_line_MHz": 5.77}, "Ge": {"Vzz_1e21_V_per_m2": -8.87, "asymmetry": 0.69, "isotope": "73Ge", "quadrupole_coupling_size_MHz": 42.0, "highest_NQR_line_MHz": 6.73}, "S1": {"Vzz_1e21_V_per_m2": 16.1, "asymmetry": 0.31, "isotope": "33S", "quadrupole_coupling_size_MHz": 27.1, "highest_NQR_line_MHz": 13.7}, "S2": {"Vzz_1e21_V_per_m2": 14.7, "asymmetry": 0.99, "isotope": "33S", "quadrupole_coupling_size_MHz": 24.6, "highest_NQR_line_MHz": 14.2}, "S3": {"Vzz_1e21_V_per_m2": 17.0, "asymmetry": 0.23, "isotope": "33S", "quadrupole_coupling_size_MHz": 28.5, "highest_NQR_line_MHz": 14.4}}}, "ground_state": {"method": "r²SCAN", "program": "dft", "energy_above_hull_meV_per_atom": 48, "magnetic_order": "antiferromagnetic"}, "notes_on_the_results": {"notes": ["By Löwdin's projections, Mn's d orbitals hold 5.32 electrons, and dxy + dx²−y² − (dxz + dyz)/2 − dz² is −0.03, with z along the axis of Vzz. These counts move charge from anions to cations, so they compare only between sites with like neighbours, and to about 0.03 electron. A positive imbalance makes Vzz more positive, but uneven p orbitals, which aren't counted, often outweigh it.", "Where the asymmetry is near 1, Vzz's sign and axis say little.", "The remaining notes are on the crystal's structure and ground state.", "Without a U, the gap in r²SCAN of a compound with moments on an open d shell can be several times too narrow."]}, "run_times": {"this_property": ["r²SCAN single point with electric field gradients (40 atoms, 48 k-points, spin-polarised): 50 s on 16 vCPUs (AMD EPYC).", "r²SCAN single point (40 atoms, 48 k-points, spin-polarised): 84 s on 16 vCPUs (AMD EPYC).", "Together these used 36 vCPU-minutes."]}}